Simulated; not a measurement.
{"formula": "AlSiS3", "space_group": "P-31m", "property": "effective masses", "method": {"name": "r²SCAN+rVV10 without spin–orbit coupling or phonons, as the bare bands' conductivity masses, averaged over each edge's carriers at 300 K", "program": "The DFT code and BoltzTraP2 26.3.1", "known_error": "In our tests against HSE06 with spin–orbit coupling, r²SCAN's mean masses were 8% off for the electrons of 12 semiconductors and 13% off for the holes of nine, which were mostly too light."}, "notes": ["A carrier's mass is the harmonic mean over directions.", "The distance to the next band is the least at one k-point, among the states within 0.1 eV of the edge.", "Coordinates of k are in the reciprocal axes of the conventional cell.", "The remaining notes are on the crystal's structure and ground state.", "The gap in r²SCAN+rVV10 is typically 20 to 30% too narrow, by our tests."], "caution": "Some of these results are doubtful; see the notes after them.", "structure": {"cell": {"a": 5.94, "c": 6.411}, "sites": [["Al", "2c", "1/3", "2/3", 0], ["Si", "2e", 0, 0, 0.1718], ["S", "6k", 0.3525, 0, 0.2398]], "relaxed_in": "r²SCAN+rVV10", "starting_structure": "a calculated one from the Alexandria database"}, "values": {"electron_mass_mₑ": 0.44, "electron_masses_by_direction_mₑ": {"in the ab plane": 0.39, "along c": 0.59}, "electron_density_of_states_mass_mₑ": 0.72, "effective_density_of_conduction_states_at_300_K_per_cm3": 1.5e+19, "conduction_bottom_at": "near k = (0.33, 0.33, 0.29)", "distance_to_the_next_conduction_band_eV": 0.45, "hole_mass_mₑ": 1.7, "hole_masses_by_direction_mₑ": {"in the ab plane": 2.2, "along c": 1.1}, "hole_density_of_states_mass_mₑ": 6.1, "effective_density_of_valence_states_at_300_K_per_cm3": 3.8e+20, "valence_top_at": "near k = (0.26, 0.23, 0.17)", "distance_to_the_next_valence_band_eV": 0.68}, "ground_state": {"method": "r²SCAN+rVV10", "program": "dft", "energy_above_hull_meV_per_atom": 47, "magnetic_order": "none"}, "notes_on_the_results": {"notes": ["HSE06 puts the conduction bottom at Γ, so the electrons' masses may differ from these.", "The remaining notes are on the crystal's structure and ground state.", "An estimate puts this formula's other structure higher. It rests on a stored DFT result in the DFT code's r²SCAN, shifted by a fit to the scale of the DFT code's r²SCAN+rVV10. Only the shift depends on a structure that a learned potential relaxed."]}, "run_times": {"this_property": ["r²SCAN+rVV10 single point with band energies, 3 runs (10 atoms, 4×4×4 k-mesh): from 5 s (bands at 2 k-points) to 8 s (bands at 44 k-points) on 4 vCPUs (AMD EPYC), summing to 19 s.", "r²SCAN+rVV10 single point with band energies, 4 runs (10 atoms, 4×4×4 k-mesh): from 7 s (bands at 244 k-points) to 13 s (bands at 320 k-points) on 16 vCPUs (AMD EPYC), summing to 39 s.", "BoltzTraP2, band interpolation and Boltzmann transport (10 atoms, 2 bands, 512 irreducible k-points): 24 s on 4 vCPUs (AMD EPYC).", "Together these used 13 vCPU-minutes."]}}